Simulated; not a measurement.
{"formula": "IrPdGe2", "space_group": "Pmn2_1", "property": "plasma frequency and Fermi velocity", "method": {"name": "r²SCAN", "program": "The DFT code and BoltzTraP2 26.3.1", "known_error": "In our tests on 28 metals, its plasma frequencies missed the measured ones by 13% in the median and were mostly too high, most of all in the magnets Fe and FeSn, at 1.7 and 2.6 times the measured."}, "notes": ["BoltzTraP2 interpolated the bands from 275 irreducible k-points. The sums over the Fermi surface are at 300 K, without spin–orbit coupling. The plasma frequency is Drude's, unscreened. All electrons are taken to have one mean free path λ, which isn't calculated. Correlations that make electrons heavier are left out."], "structure": {"cell": {"a": 3.639, "b": 5.568, "c": 6.231}, "sites": [["Ir", "2a", 0, 0.2489, 0], ["Pd", "2a", 0, 0.7468, 0.1008], ["Ge", "2a", 0, 0.0538, 0.3796], ["Ge", "2a", 0, 0.5644, 0.7157]], "relaxed_in": "r²SCAN", "starting_structure": "a calculated one from the Open Quantum Materials Database"}, "values": {"plasma_frequency_eV": 3.67, "rms_fermi_velocity_1e5_m_per_s": 7.33, "resistivity_times_mean_free_path_1e-16_ohm_m2": 27.2, "lowest_plasma_frequency_eV": 2.45, "highest_plasma_frequency_eV": 5.09, "resistivity_times_mean_free_path_along_best_axis_1e-16_ohm_m2": 14.6, "resistivity_times_mean_free_path_along_worst_axis_1e-16_ohm_m2": 60.8}, "ground_state": {"method": "r²SCAN", "program": "dft", "energy_above_hull_meV_per_atom": 0, "magnetic_order": "none"}, "notes_on_the_results": {"notes": ["The plasma frequency is 5.09 eV along a, 2.91 along c and 2.45 along b, with a root mean square of 3.67. On their own k-mesh, these sums have 0.15 states per eV and atom at the Fermi level.", "The resistivity times λ is 14.6 × 10⁻¹⁶ Ω m² along a, 39.7 along c and 60.8 along b, with a harmonic mean of 27.2."]}, "run_times": {"this_property": ["r²SCAN single point with band energies (8 atoms, 360 k-points, bands at 105 k-points): 29 s on 4 vCPUs (AMD EPYC).", "r²SCAN single point with band energies, 2 runs (8 atoms, 360 k-points): 11 s (bands at 275 k-points) and 21 s (bands at 320 k-points) on 16 vCPUs (AMD EPYC).", "BoltzTraP2, band interpolation and Boltzmann transport, 2 runs (8 atoms, 5 bands): 6 s (105 irreducible k-points) and 10 s (275 irreducible k-points) on 4 vCPUs (Intel Xeon).", "Together these used 12 vCPU-minutes."]}}